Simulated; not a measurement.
{"formula": "K2MgCrF6", "space_group": "I4/mmm", "property": "Bader charges", "method": {"name": "r²SCAN+U (U = 1 eV on Cr), with Bader's analysis of the density", "program": "our DFT code", "known_error": "In our tests on over 100 crystals, our DFT code's and VASP's mean charges of an element differed by 0.01 e in the median, and by about 0.3 e at most, in perchlorates, where our DFT code's match a calculation with all the electrons."}, "notes": ["A Bader charge is not an oxidation state: in a salt it's usually smaller, and in an alloy it also counts how the atoms share the space.", "Our own script averages the atoms' charges, and gives any maximum of the density on a bond between two like atoms of a non-metal or metalloid to those atoms.", "The remaining notes are on the crystal's structure and ground state.", "In our tests on five chlorides and bromides, the gap in r²SCAN with a U was up to 1.5 eV too narrow. We have tested no fluoride, whose gap may be several eV too narrow.", "r²SCAN+U can choose the wrong magnetic order, or give one to a crystal that really has none."], "caution": "The crystal's structure or ground state is in some doubt; see the notes after the results.", "values": {"mean_charges_e": {"K": 0.89, "Mg": 1.79, "Cr": 1.59, "F": -0.86}, "mean_basin_volumes_Å3": {"K": 18.0, "Mg": 4.4, "Cr": 10.1, "F": 14.3}}, "structure": {"cell": {"a": 5.625, "c": 8.617}, "sites": [["K", "4d", 0, 0.5, 0.25], ["Mg", "2a", 0, 0, 0], ["Cr", "2b", 0, 0, 0.5], ["F", "4e", 0, 0, 0.2271], ["F", "8h", 0.2501, 0.2501, 0]], "relaxed_in": "r²SCAN+U (U = 1 eV on Cr)", "starting_structure": "a calculated one from the Alexandria database"}, "ground_state": {"method": "r²SCAN+U", "program": "our DFT code", "energy_above_hull_meV_per_atom": 34, "magnetic_order": "ferromagnetic", "kind_of_order_is_decided_in_this_method": false}, "notes_on_the_results": {"notes": ["The remaining notes are on the crystal's structure and ground state.", "The lowest calculated mixture of competing phases rests on the fitted energy of Cr, with which that metal's compounds are usually off by 0.1 eV for each of its atoms, and seldom by over 0.3. Alloys and other metal-rich compounds of Cr are left out in r²SCAN+U, and one of them might lower the mixture.", "The magnetic order is undecided, since the lowest states are too close to rank with confidence.", "The gap depends on the order: in r²SCAN+U and on the same k-points, another state, with opposed spins and no net moment, has a gap that is 0.16 eV wider."]}, "run_times": {"this_property": ["Our DFT code, r²SCAN+U single point with Bader charges (10 atoms, 432 k-points, spin-polarised): 34 s on 4 vCPUs (Intel Xeon)."]}}